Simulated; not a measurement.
{"step": "H2O* + I* → HI* + OH*", "face": "Rh(111)", "about": "Part of a network of reactions for the thermal atomic layer deposition of Rh on itself. The slab was cut from the crystal at rev-vdW-DF2's lattice (a = 3.811 Å), and is 6.6 Å thick, with its lowest 50% of atoms held. In rev-vdW-DF2's tests of this slab with Cl, CO and an adatom, a finer k-mesh than the energies' moved an energy of adsorption by up to 0.01 eV (0.6%), a wider cell (where the site was the same) by 0.04 eV (2.1%), and more held layers by 0.06 eV (3.0%), where the percentages are of those energies' mean size. The clean slab has no moment in rev-vdW-DF2, but r²SCAN+rVV10 has a magnetic state that is 3 meV an atom lower, which isn't used.", "method": "Plane-wave PAW DFT in our DFT code. rev-vdW-DF2 made the structures and vibrations, from starts that learned potentials proposed, and r²SCAN+rVV10, optB88-vdW and RPBE are single points on those structures. optB88-vdW is close kin to rev-vdW-DF2, so their agreement shows little, and RPBE has no dispersion, so it binds large fragments too weakly. A star marks what is adsorbed. Each fragment is alone in its cell on a clean face, where a film that grows is crowded and rough. Energies are electronic, with no zero-point energy unless they say so. The slab is Rh64, with its lowest 32 atoms held, in a cell of 1.01 nm² by 22.5 Å, with a dipole correction. Its k-mesh is 2×2 shifted for structures and 3×3 shifted for energies, which are extrapolated from a Gaussian smearing of 0.2 eV. Each energy had a search for lower electronic states. rev-vdW-DF2's also tested for a magnet, and the other methods have spin only where it found one. Wavenumbers are with the slab held still, so by the reduced mass the stretch of a bond to one of its atoms is too low, by up to about half where that atom is much the lighter. Reactants and products are each at their lowest found, and apart, from runs that aren't among those timed here. Atoms count as bonded within 1.22 times the sum of their covalent radii plus 0.1 Å, and hollows of different stacking aren't told apart.", "search": "The learned potential PET-MAD began 36 scans and 80 guesses with the bonds half made, and refined the lowest. Another learned potential climbed from 32 copies of the lowest tops. DFT tried 3 of the lowest paths, and a lower one may exist. Moves between sites and conformers are taken to be faster than the step. One calculator jumped between all these structures, which is the likely cause of any warning on its trajectory's energy.", "known_errors": ["Against 15 barriers of small molecules on Ru, Rh, Ir and NiAl, derived from measurements (three are those of functionals that match molecular beams, one of them RPBE), the mean absolute error was 0.41 eV (46% of the mean size) in rev-vdW-DF2, 0.50 (55%) in r²SCAN+rVV10, 0.35 (39%) in optB88-vdW and 0.16 (18%) in RPBE. On average rev-vdW-DF2 put the 7 from the gas 0.56 eV (77%) too low, the 5 splittings on the surface 0.29 eV (31%) too low and the 3 recombinations 0.28 eV (22%) too high. In rev-vdW-DF2, 29 differences between them of over 0.2 eV (0.87 on average) were 58% off, and 86% had the right sign. So rev-vdW-DF2 missed our pass mark (0.2 eV and 25%, with differences under 50% off and 85% right in sign). RPBE met it. Trends between faces are barely tested. No measured case had a halogen, a precursor or a large ligand, or was on Mo or a silicide.", "A random 162 steps were searched again on PET-MAD alone, about three times as hard and from another seed. In rev-vdW-DF2 its top was over 0.1 eV lower (about 14% of a typical barrier) in 24, and that much higher in 11. Only 10 of the lower ones were converged saddles that lead to the products, and those were at most 0.5 eV lower.", "As a test of the program alone, VASP made r²SCAN+rVV10 single points on the same structures for 1099 steps of smaller fragments without spin. Its barriers differed from our DFT code's by a mean 0.004 eV (0.6% of their mean size), and by at most 0.03."], "outcome": "The top is a saddle that was converged on DFT's forces, with a negative curvature along its mode. DFT relaxations from its two sides gave the structures before and after it. Those could stop at 0.05 eV/Å, so either may be a shelf and no true minimum.", "top_above_the_reactants_eV": {"rev-vdW-DF2": 1.96, "r²SCAN+rVV10": 2.08, "optB88-vdW": 1.94, "RPBE": 2.09, "range": "0.15 eV, 7% of their mean size (0.14 eV without RPBE)"}, "reaction_energy_eV": {"rev-vdW-DF2": 2.0, "r²SCAN+rVV10": 2.09, "optB88-vdW": 1.94, "RPBE": 2.07, "range": "0.15 eV, 7% of their mean size (0.15 eV without RPBE)", "signs": "agree"}, "rates": {"about": "By transition-state theory, at kT/h over the highest in free energy of the top and the two sides, with no tunnelling, diffusion or count of equivalent paths. Where two fragments meet, a constant is per site, and is to be multiplied by both coverages. The adsorbate's atoms vibrate harmonically on a rigid slab, with imaginary modes and those under 50 cm⁻¹ raised to that, which understates the entropy of what is loosely bound.", "°C": [200, 300, 400], "forward": {"rev-vdW-DF2_zero_point_change_to_the_top_eV": -0.14, "rev-vdW-DF2_prefactor_over_the_top_at_300_°C_per_s": "3.0e+11", "log10_rate_constant_per_s": {"rev-vdW-DF2": [-7.9, -4.5, -2.1], "r²SCAN+rVV10": [-9.1, -5.5, -3.0], "optB88-vdW": [-7.7, -4.3, -2.0], "RPBE": [-9.2, -5.6, -3.1], "range": [1.5, 1.3, 1.1], "range_without_RPBE": [1.4, 1.2, 1.0]}}, "backward": {"rev-vdW-DF2_zero_point_change_to_the_top_eV": 0.01, "rev-vdW-DF2_prefactor_over_the_top_at_300_°C_per_s": "4.8e+11", "log10_rate_constant_per_s": {"rev-vdW-DF2": [12.0, 11.9, 11.9], "r²SCAN+rVV10": [11.8, 11.8, 11.7], "optB88-vdW": [11.6, 11.6, 11.6], "RPBE": [11.4, 11.5, 11.5], "range": [0.6, 0.4, 0.4], "range_without_RPBE": [0.4, 0.3, 0.3]}}}, "in_rev-vdW-DF2": {"apart": {"H2O*": "O to 1 Rh", "I*": "I to 3 Rh", "HI*": "I to 1 Rh", "OH*": "O to 3 Rh"}, "along_the_path": {"before": {"eV_against_the_top_on_the_structures_mesh": -1.93, "parting_O1–H2_Å": 0.98, "forming_H2–I4_Å": 3.82, "bonded": "O to 1 Rh; I to 3 Rh"}, "top": {"eV_against_the_top_on_the_structures_mesh": 0.0, "parting_O1–H2_Å": 2.14, "forming_H2–I4_Å": 1.7, "bonded": "O to 2 Rh; I to 2 Rh"}, "after": {"eV_against_the_top_on_the_structures_mesh": 0.0, "parting_O1–H2_Å": 2.58, "forming_H2–I4_Å": 1.7, "bonded": "O to 2 Rh; I to 3 Rh"}}, "at_the_top": {"bonds_to_the_slab_Å": {"O1–Rh(s)": [2.13, 2.18], "I4–Rh(s)": [2.66, 2.71]}, "own_bonds_Å": {"O1–H3": 0.98, "H2–I4": 1.7}, "bader_charge_e": -0.2, "bader_charges_e": {"O1": -0.99, "H2": 0.01, "H3": 0.53, "I4": 0.26}, "work_function_eV": {"clean": 5.43, "with_it": 4.66}, "d_band_centre_of_the_bonded_atoms_when_clean_eV": -1.77, "largest_move_of_a_slab_atom_Å": 0.08, "wavenumbers_cm-1": "45i 52 101 125 162 321 390 410 647 688 1721 3530", "structure_Å": "O1 0.00 0.00 1.75; H2 0.34 -1.87 2.72; H3 0.75 0.50 2.13; I4 0.55 -3.52 2.36; Rh(s) 0.62 -1.08 0.02; Rh(s) -0.74 1.19 0.08; Rh(s) -0.75 -3.45 0.05; Rh(s) 2.00 -3.44 0.07"}}, "notes": ["In rev-vdW-DF2 the top lies below the reactants or the products, so the barrier is only the rise to the higher of those."], "run_times": ["a search for a fragment's poses with the learned potential PET-MAD (67 atoms): 63 s on 16 vCPUs (AMD EPYC).", "a search for a step's saddles with the learned potential PET-MAD (68 atoms): 3,589 s on 16 vCPUs (AMD EPYC).", "rev-vdW-DF2 search for a saddle and its ends in our DFT code, with the learned potential PET-MAD choosing the steps, 2 runs (68 atoms): 548 to 765 s each on 16 vCPUs (AMD EPYC).", "rev-vdW-DF2 relaxation of a slab in our DFT code (64 atoms): 27 s on 16 vCPUs (AMD EPYC).", "rev-vdW-DF2 single point on a slab in our DFT code, with a search for lower electronic states, 3 runs (64 to 68 atoms): 21 to 444 s each on 16 vCPUs (AMD EPYC).", "r²SCAN+rVV10 single point on a slab in our DFT code, with a search for lower electronic states, 2 runs (64 to 68 atoms): 103 to 217 s each on 16 vCPUs (AMD EPYC).", "optB88-vdW single point on a slab in our DFT code, with a search for lower electronic states, 2 runs (64 to 68 atoms): 43 to 89 s each on 16 vCPUs (AMD EPYC).", "RPBE single point on a slab in our DFT code, with a search for lower electronic states, 2 runs (64 to 68 atoms): 26 to 70 s each on 16 vCPUs (AMD EPYC).", "searches for saddles and their ends with a learned potential, and not DFT (68 atoms): 27 s on one shared H100.", "rev-vdW-DF2 force constants of an adsorbate by finite differences in our DFT code (68 atoms): 456 s on 16 vCPUs (AMD EPYC)."]}